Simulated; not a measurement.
{"formula": "Eu2Ir3Ga9", "space_group": "Cmcm", "property": "electric field gradients and quadrupole couplings", "method": {"name": "r²SCAN", "program": "dft", "known_error": "These runs use the DFT code's usual PAW data, as the ground state did."}, "notes": ["The gradients are for atoms at rest. Vzz is the tensor's principal value of largest size. A coupling is the size of eQVzz/h, for the isotope's tabulated quadrupole moment Q (Stone, IAEA, INDC(NDS)-0833, 2021). A site's number counts its element's sites in the structure's order.", "Spin–orbit coupling is left out, which can move the gradients at and beside Eu and Ir. In our tests it moved some heavy elements' by next to nothing, and Bi's in Bi₂Se₃ by over half.", "We haven't compared a gradient at Eu with measurement, so the known error doesn't cover it.", "The gradients are those of the magnetic state, whose order, uneven filling of the orbitals or slight distortion can give a site a gradient or an asymmetry that the structure's symmetry forbids. Where it makes a site's atoms differ, the largest is given. An NQR line leaves out the hyperfine field of that order, which would split it.", "The remaining notes are on the crystal's structure and ground state.", "r²SCAN puts Eu's filled 4f levels too high, which narrows the gap of a compound of divalent Eu or closes it, and its volume can be 5% too small. It also binds trivalent Eu too weakly, by about 0.6 eV for each Eu atom beyond its usual error, in our test against measurement.", "r²SCAN can choose the wrong magnetic order in a metal."], "caution": "Some of these results are doubtful; see the notes after them.", "values": {"sites": {"Eu": {"Vzz_1e21_V_per_m2": -3.23, "asymmetry": 0.2, "isotope": "151Eu", "quadrupole_coupling_size_MHz": 70.4, "highest_NQR_line_MHz": 21.0}, "Ir1": {"Vzz_1e21_V_per_m2": 3.36, "asymmetry": 0.32, "Vzz_axis": "at 37° to its shortest bond (to Ga)", "isotope": "191Ir", "quadrupole_coupling_size_MHz": 66.4, "highest_NQR_line_MHz": 33.7}, "Ir2": {"Vzz_1e21_V_per_m2": -2.08, "asymmetry": 0.53, "Vzz_axis": "at 73° to its shortest bond (to Ga)", "isotope": "191Ir", "quadrupole_coupling_size_MHz": 40.9, "highest_NQR_line_MHz": 21.4}, "Ga1": {"Vzz_1e21_V_per_m2": 5.87, "asymmetry": 0.94, "isotope": "69Ga", "quadrupole_coupling_size_MHz": 24.3, "highest_NQR_line_MHz": 13.8}, "Ga2": {"Vzz_1e21_V_per_m2": 11.6, "asymmetry": 0.06, "isotope": "69Ga", "quadrupole_coupling_size_MHz": 47.9, "highest_NQR_line_MHz": 23.9}, "Ga3": {"Vzz_1e21_V_per_m2": 5.82, "asymmetry": 0.71, "isotope": "69Ga", "quadrupole_coupling_size_MHz": 24.1, "highest_NQR_line_MHz": 13.0}, "Ga4": {"Vzz_1e21_V_per_m2": 7.63, "asymmetry": 0.1, "isotope": "69Ga", "quadrupole_coupling_size_MHz": 31.5, "highest_NQR_line_MHz": 15.8}}}, "structure": {"cell": {"a": 13.029, "b": 7.568, "c": 9.688}, "sites": [["Eu", "8g", 0.1647, 0.1672, 0.25], ["Ir", "4a", 0, 0, 0], ["Ir", "8e", 0.3294, 0, 0], ["Ga", "4c", 0, 0.8701, 0.25], ["Ga", "8f", 0, 0.3358, 0.0608], ["Ga", "8g", 0.1033, 0.5611, 0.25], ["Ga", "16h", 0.1654, 0.1688, 0.574]], "relaxed_in": "r²SCAN", "starting_structure": "a calculated one from the Materials Project"}, "ground_state": {"method": "r²SCAN", "program": "dft", "energy_above_hull_meV_per_atom": 0, "magnetic_order": "antiferromagnetic"}, "notes_on_the_results": {"notes": ["At Ir1, a coarser mesh of k-points changes the gradient by 7%.", "At Ir2, a coarser mesh of k-points changes the gradient by 24%.", "By Löwdin's projections in the DFT code, Ir1's d orbitals hold 8.08 electrons, and dxy + dx²−y² − (dxz + dyz)/2 − dz² is −0.02, with z along the axis of Vzz; Ir2's d orbitals hold 8.07 electrons, and dxy + dx²−y² − (dxz + dyz)/2 − dz² is 0.00, with z along the axis of Vzz. These counts move charge from anions to cations, so they compare only between sites with like neighbours, and to about 0.03 electron. A positive imbalance makes Vzz more positive, but uneven p orbitals, which aren't counted, often outweigh it.", "The gradient at Ir1 and Ir2 is less sure than the known error says.", "At Eu, Ga1, Ga2, Ga3 and Ga4, a coarser mesh of k-points may change the gradient by up to a quarter, or by 0.04 × 10²¹ V/m² where it is small.", "Where the asymmetry is near 1, Vzz's sign and axis say little."]}, "run_times": {"this_property": ["r²SCAN single point with electric field gradients (28 atoms, 240 k-points, spin-polarised): 5.3 min on 16 vCPUs (Intel Xeon).", "r²SCAN single point with electric field gradients on a coarser k-mesh as a check (28 atoms, 144 k-points, spin-polarised): 2.3 min on 16 vCPUs (Intel Xeon).", "r²SCAN single point (28 atoms, 192 k-points, spin-polarised): 3.2 min on 16 vCPUs (AMD EPYC).", "Together these used 2.9 vCPU-hours."]}}